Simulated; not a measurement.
{"formula": "Er2RhSi3", "space_group": "P6_3/mmc", "property": "vacancy", "of": {"defect": "Rh vacancy", "charge": 0}, "method": {"name": "r²SCAN supercell, relaxed in a fixed cell", "program": "our DFT code", "known_error": "In 25 pure metals the vacancy's energy was 0.3 eV from the measured one on average and up to 1.1 eV off; no alloy or metallic compound was checked, and of magnetic compounds only two oxides, whose O vacancies were 0.3 and 0.9 eV too high."}, "notes": ["It is in a supercell of 72 atoms that repeats every 11.2 Å.", "The 4f electrons of Er are held in the core, so their moments are left out, and their number can't change beside a vacancy.", "In the compound the chemical potential of Rh is at most its element's, and wherever it is lower, the vacancy costs less by as much.", "The remaining notes are on the crystal's structure and ground state.", "Er is calculated as trivalent, with its 4f electrons held in the core, so their moment and levels are left out. Its PAW file is pslibrary's, regenerated with an added f projector that was set by agreement with VASP."], "structure": {"cell": {"a": 8.1, "c": 7.794}, "sites": [["Er", "2b", 0, 0, 0.25], ["Er", "6h", 0.4917, 0.9834, 0.25], ["Rh", "4f", "1/3", "2/3", 0.5321], ["Si", "12k", 0.167, 0.334, 0.5005]], "relaxed_in": "r²SCAN", "starting_structure": "a measured one from the Crystallography Open Database"}, "values": {"formation_energy_with_its_atom_put_in_its_element_eV": 2.83, "the_same_with_no_atom_moved_eV": 2.92, "element_as": "fcc Rh (space group Fm-3m)", "change_of_net_moment_without_4f_moments_muB": 0.0}, "ground_state": {"method": "r²SCAN", "program": "our DFT code", "energy_above_hull_meV_per_atom": 0, "magnetic_order_without_4f_moments": "none"}, "notes_on_the_results": {"notes": ["Relaxing moves the nearest atoms: 3 Si by 0.03 Å inwards.", "A learned potential (PET-OMat) gave DFT its first guess, and found no other low minimum by pushing the atoms around this vacancy."]}, "run_times": {"this_property": ["The learned potential PET-OMat, relaxations of a supercell with a vacancy (71 atoms, 1 defect position): 32 s on 16 vCPUs (Intel Xeon).", "Our DFT code, r²SCAN relaxation in a fixed cell, 2 runs (3×3×3 k-mesh): 55 s (71 atoms, 5 steps) and 1.8 min (72 atoms, 4 steps) on 16 vCPUs (AMD EPYC).", "Our DFT code, r²SCAN single point, 5 runs: from 20 s (24 atoms, 375 k-points) to 1.9 min (71 atoms, 5×5×5 k-mesh) on 16 vCPUs (AMD EPYC), summing to 4.9 min.", "Our DFT code, r²SCAN single point (24 atoms, 81 k-points): 19 s on 4 vCPUs (AMD EPYC).", "Together these used 2.2 vCPU-hours.", "Its runs, timed or not, include those on the perfect crystal, but not any shared ones behind its element's energy."]}}